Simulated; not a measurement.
{"formula": "HfTi3O8", "space_group": "P-1", "property": "elastic stiffness", "method": {"name": "r²SCAN, from the stresses under strains of about 1% with the atoms relaxed, at 0 K", "program": "dft", "known_error": "In our tests of r²SCAN on semiconductors and insulators without moments, the bulk modulus was typically 6% from the measured one (167 crystals), and the shear modulus 4%, mostly too high (57)."}, "notes": ["The constants are the independent ones, in Voigt's notation, with x along a and y in the plane of a and b.", "The first three moduli are a polycrystal's, as Hill's means of Reuss's and Voigt's bounds, and they give the sound speeds and the Debye temperature. The hydrostatic bulk modulus is a single crystal's, in the limit of zero pressure. The minimum conductivity is Cahill's estimate of what vibrations alone would carry in the same solid fully disordered, at high temperature, and isn't the crystal's.", "An elastically stable crystal can still have unstable vibrations.", "The values leave out spin–orbit coupling.", "The remaining notes are on the crystal's structure and ground state.", "The gap in r²SCAN is typically 20 to 30% too narrow, by our tests."], "caution": "Some of these results are doubtful; see the notes after them.", "structure": {"cell": {"a": 4.891, "b": 5.16, "c": 9.853, "alpha": 91.16, "beta": 90.99, "gamma": 99.23}, "sites": [["Hf", "2i", 0.2148, 0.2923, 0.228], ["Ti", "2i", 0.2172, 0.2761, 0.7245], ["Ti", "2i", 0.2349, 0.7904, 0.5234], ["Ti", "2i", 0.2372, 0.7901, 0.0265], ["O", "2i", 0.0377, 0.0412, 0.3764], ["O", "2i", 0.0461, 0.0427, 0.8702], ["O", "2i", 0.0598, 0.5562, 0.3781], ["O", "2i", 0.0687, 0.5327, 0.881], ["O", "2i", 0.4231, 0.6312, 0.6524], ["O", "2i", 0.4411, 0.1368, 0.5934], ["O", "2i", 0.4409, 0.6567, 0.1605], ["O", "2i", 0.4441, 0.1448, 0.0863]], "relaxed_in": "r²SCAN", "starting_structure": "an ordered model of a disordered alloy, made by putting other elements into a structure from the Materials Project or the Crystallography Open Database and relaxing it with the learned potential PET-OMat"}, "values": {"bulk_modulus_GPa": 147, "shear_modulus_GPa": 70.3, "young_modulus_GPa": 182, "poisson_ratio": 0.29, "elastically_stable": true, "elastic_constants_GPa": {"C11": 336, "C12": 55.1, "C13": 148, "C22": 231, "C23": 146, "C33": 374, "C44": 56.9, "C55": 105, "C66": 79.9, "C14": 35.2, "C15": 18.4, "C16": 41.1, "C24": 54.1, "C25": 20.8, "C26": -32.7, "C34": 12.0, "C35": -16.1, "C36": 19.0, "C45": -5.4, "C46": -0.4, "C56": 22.9}, "density_g_per_cm3": 6.09, "hydrostatic_bulk_modulus_GPa": 112, "bulk_modulus_bounds_GPa": [112, 182], "shear_modulus_bounds_GPa": [52.7, 87.9], "universal_anisotropy_index": 4.0, "bulk_over_shear_modulus": 2.09, "young_moduli_along_x_y_z_GPa": [239, 91.1, 184], "linear_compressibilities_along_x_y_z_per_TPa": [3.18, 7.02, -1.3], "longitudinal_sound_speed_km_per_s": 6.29, "transverse_sound_speed_km_per_s": 3.4, "mean_sound_speed_km_per_s": 3.79, "debye_temperature_K": 520, "minimum_lattice_thermal_conductivity_W_per_m_K": 1.5}, "ground_state": {"method": "r²SCAN", "program": "dft", "energy_above_hull_meV_per_atom": 50, "magnetic_order": "none"}, "notes_on_the_results": {"notes": ["The crystal is so anisotropic that its polycrystal's moduli are only a rough guide."]}, "run_times": {"this_property": ["r²SCAN relaxation in a fixed cell for the elastic constants, 13 runs (24 atoms, 80 k-points): from 20 s (4 steps) to 35 s (6 steps) on 16 vCPUs (AMD EPYC), summing to 6.1 min."]}}